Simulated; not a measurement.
{"formula": "YbMgNiH4", "space_group": "P2_13", "property": "elastic stiffness", "method": {"name": "r²SCAN, from the stresses under strains of about 1% with the atoms relaxed, at 0 K", "program": "dft", "known_error": "In our tests of r²SCAN on semiconductors and insulators without moments, the bulk modulus was typically 6% from the measured one (167 crystals), and the shear modulus 4%, mostly too high (57)."}, "notes": ["The constants are the independent ones, in Voigt's notation.", "The first three moduli are a polycrystal's, as Hill's means of Reuss's and Voigt's bounds, and they give the sound speeds and the Debye temperature. The hydrostatic bulk modulus is a single crystal's, in the limit of zero pressure. The minimum conductivity is Cahill's estimate of what vibrations alone would carry in the same solid fully disordered, at high temperature, and isn't the crystal's.", "An elastically stable crystal can still have unstable vibrations.", "The values leave out spin–orbit coupling.", "The remaining notes are on the crystal's structure and ground state.", "r²SCAN binds trivalent Yb too weakly, by about 0.6 eV for each Yb atom beyond its usual error, and divalent YbCl₂ by 0.4, in our tests against measurement.", "r²SCAN puts ytterbium's filled 4f states too high, so the real gap may be much wider than r²SCAN's.", "With spin–orbit coupling a gap in r²SCAN is usually too narrow, so it needn't be nearer the real one than the gap without."], "structure": {"cell": {"a": 6.608}, "sites": [["Yb", "4a", 0.3501, 0.3501, 0.3501], ["Mg", "4a", 0.6585, 0.6585, 0.6585], ["Ni", "4a", 0.0444, 0.0444, 0.0444], ["H", "4a", 0.9069, 0.9069, 0.9069], ["H", "12b", 0.0604, 0.5584, 0.2408]], "relaxed_in": "r²SCAN", "starting_structure": "a calculated one from the Materials Project"}, "values": {"bulk_modulus_GPa": 54.2, "shear_modulus_GPa": 34.1, "young_modulus_GPa": 84.5, "poisson_ratio": 0.24, "elastically_stable": true, "elastic_constants_GPa": {"C11": 90.3, "C12": 36.1, "C44": 39.8}, "density_g_per_cm3": 5.99, "hydrostatic_bulk_modulus_GPa": 54.2, "bulk_modulus_bounds_GPa": [54.2, 54.2], "shear_modulus_bounds_GPa": [33.5, 34.7], "universal_anisotropy_index": 0.19, "bulk_over_shear_modulus": 1.59, "young_moduli_along_x_y_z_GPa": [69.7, 69.7, 69.7], "linear_compressibilities_along_x_y_z_per_TPa": [6.15, 6.15, 6.15], "longitudinal_sound_speed_km_per_s": 4.08, "transverse_sound_speed_km_per_s": 2.39, "mean_sound_speed_km_per_s": 2.65, "debye_temperature_K": 362, "minimum_lattice_thermal_conductivity_W_per_m_K": 1.0}, "ground_state": {"method": "r²SCAN", "program": "dft", "energy_above_hull_meV_per_atom": 24, "magnetic_order": "none"}, "run_times": {"this_property": ["r²SCAN relaxation in a fixed cell for the elastic constants, 3 runs (28 atoms, 250 k-points): from 29 s (1 step) to 5.9 min (7 steps) on 16 vCPUs (AMD EPYC), summing to 12 min.", "r²SCAN single point for the elastic constants (28 atoms, 250 k-points): 22 s on 16 vCPUs (AMD EPYC).", "Together these used 3.2 vCPU-hours."]}}